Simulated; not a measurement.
{"subject": "Diffusion of one Mg adatom at a close-packed step of V(110)", "series": ["Adatoms at a close-packed step of V(110), in which the adatom changes", "Mg adatoms at a close-packed step of metals' bcc (110) faces, in which the substrate's metal changes"], "substrate": "The cell has V₈₀ and one adatom, in 10.25 × 11.07 Å at 90°, and is 24.1 Å high. It was cut from the bcc crystal (a = 2.959 Å in PBEsol), with close-packed rows along x, and its lowest 40 atoms are held. The slab is the vicinal (5 4 1) face, whose straight steps have no kinks and lie only four or five rows apart. In PBEsol the slab's moments of over 0.3 μB are all parallel. The clean slab was relaxed in each semilocal method, also from one random shake, which found nothing lower by over 0.02 eV. No other reconstruction was tried, whatever the real face does.", "method": {"PBEsol": "Plane-wave PAW in the DFT code, with a cutoff of 420 eV (the middle of a smooth one), 3 × 3 k-points centred on Γ, Gaussian smearing of 0.15 eV extrapolated to zero, and a dipole correction. Spin is collinear, with a free moment. Each site and saddle is converged to 0.03 eV/Å on DFT's own forces, and each saddle's DFT curvature along its path is negative or nearly zero, unless a doubt says otherwise. Forces had an SCF tolerance of 1e-6 eV an atom, which is looser than the default. Each energy had the default, and the program's search for lower electronic states. In a magnetic slab that search keeps the order of the slab's moments.", "r²SCAN+rVV10": "Converged in the same way at its own lattice constant (+0.6%), with a cutoff of 450 eV. PBEsol's points didn't give its barriers, so it had a search of its own, from those paths.", "RPBE": "Converged in the same way at its own lattice constant (+2.1%), with a cutoff of 420 eV. PBEsol's points didn't give its barriers, so it had a search of its own, from those paths.", "search": "The learned potential PET-OMat-S v1.0.0 and then PET-OMAD-S v1.0.0, corrected to this case's 79 PBEsol points, proposed the structures. From 21 unlike places it found 4 sites and traced 5 paths between sites, and 2 exchanges with one surface atom, of which DFT followed the lowest if it came within about 0.6 eV of the hops. Every energy here is DFT's, but which sites a saddle joins, and the stability of each point in other directions, rest on that corrected potential.", "left_out": "The energies have no zero-point or thermal part, and no spin–orbit coupling. The cell is neutral, and the surface has no defects but those named."}, "known_errors": ["Against 5 measured barriers along steps, r²SCAN+rVV10's median error is 35% (0.27 eV), and against 10 measured Ehrlich–Schwoebel barriers it is 0.15 eV (120% of their mean size), with 0.68 eV the worst. PBEsol's are 39% and 136%, and RPBE's 30% and 98%. Always guessing the median measured value would err by 18% and 0.05 eV (44%), so both miss our marks. It was noticed afterwards that one measured descent probably counts from a trap at the step's brink. Counted so, r²SCAN+rVV10's median error falls to 0.10 eV (85%), which still misses. Real steps have kinks, at which descent can be easier. On flat faces, mostly of metals, r²SCAN+rVV10's barriers have a median error of 26% against 87 measurements, which misses our mark of 20%.", "Against 26 measured adsorption energies of metal atoms, nearly all on metals, r²SCAN+rVV10's median error is 26% (0.53 eV; always guessing the measured median gives 15%), and it binds too strongly in 21. That misses our mark of 10%.", "A harder search from other starts, begun on another potential, was made for 7 random cases of this sort (1 slower one had not ended, and may do worse). It changed none of 27 barriers by over 0.03 eV, and 1 more had a value in only one of the searches. Rearranged structures are only met by chance, and it met one over 0.1 eV below the usual search's lowest in none of those cases.", "In 4 random cases at steps, one more layer with a finer k-mesh and more vacuum changed barriers by a mean of 0.02 eV (4% of their mean size) and at most 0.05 eV, and adsorption energies by a mean of 0.01 eV (1% or less of their mean size) and at most 0.01 eV. It changed one case's Ehrlich–Schwoebel barriers by more, from +0.09 to -0.06 eV by a hop, and from -0.07 to -0.16 by exchange. Wider terraces weren't tried. "], "meanings": "An adsorption energy is from the clean slab and the free atom, and is negative where the atom binds. The terrace's hop runs along the step, between the first and second rows behind the edge's own. A barrier for descending counts from the lowest site at the brink, or from the terrace's if the brink has none. An Ehrlich–Schwoebel barrier is the descent's saddle less that of the terrace's hop. In an exchange the adatom takes the place of an atom of the edge, and pushes it out to the step's foot. Exchange on the terrace and along the foot isn't covered, though on some (100) faces it is the terrace's easier move. Here the descents count from the brink in PBEsol, but from the terrace in r²SCAN+rVV10 and RPBE, so those barriers aren't like for like.", "doubts": ["Some of these results are doubtful; see the notes after them."], "energies_eV": {"barrier for hopping on the terrace": {"PBEsol": 0.044, "RPBE": 0.042}, "barrier for hopping along the step's foot": {"PBEsol": 0.087, "r²SCAN+rVV10": 0.172, "RPBE": 0.071}, "barrier for descending by a hop": {"PBEsol": 0.613, "r²SCAN+rVV10": 1.013, "RPBE": 0.736}, "Ehrlich–Schwoebel barrier, by a hop": {"PBEsol": 0.719, "r²SCAN+rVV10": 0.91, "RPBE": 0.694}, "barrier for descending by exchange": {"PBEsol": 0.804, "r²SCAN+rVV10": 0.887, "RPBE": 0.78}, "Ehrlich–Schwoebel barrier, by exchange": {"PBEsol": 0.911, "r²SCAN+rVV10": 0.784, "RPBE": 0.738}, "energy at the step's foot, from the terrace": {"PBEsol": -0.404, "r²SCAN+rVV10": -0.193, "RPBE": -0.278}, "adsorption energy at the step's foot": {"PBEsol": -2.522, "r²SCAN+rVV10": -2.484, "RPBE": -1.944}}, "agreement_between_methods": ["The barrier for hopping along the step's foot spans 0.101 eV among these 3 methods, or 92% of their mean size.", "The adsorption energy at the step's foot spans 0.578 eV among these 3 methods, or 25% of their mean size.", "Of descent by a hop and descent by exchange, descent by a hop is lower in PBEsol and RPBE, while descent by exchange is lower in r²SCAN+rVV10.", "They agree on the sign of each energy that more than one of them gives."], "rates_per_second": {"about": "At 25, 100, 250 and 400 °C, for crossing one copy of that saddle from the site that its barrier counts from, by transition-state theory with no tunnelling or recrossing. Every method takes PBEsol's prefactors, which treat the adatom alone, on a held slab, as a quantum harmonic oscillator. The prefactors haven't been checked against measurements, and an error of 0.1 eV in a barrier changes a rate 49-fold at 25 °C and 5.6-fold at 400 °C.", "hopping on the terrace": {"prefactor": "1.6e12, 1.6e12, 1.6e12, 1.6e12 (from vibrations of 1.6, 2.4 and 7.3 THz at the site, and 2.3 and 7.5 THz across the saddle)", "note": "The barrier is under 3 kT from 25 °C in PBEsol and RPBE, and from 250 °C in r²SCAN+rVV10. The motion is then no longer by separate hops, and the rate is only a scale.", "PBEsol": "2.9e11, 4.1e11, 6.1e11, 7.5e11", "r²SCAN+rVV10": "2.9e10, 6.5e10, 1.6e11, 2.7e11", "RPBE": "3.1e11, 4.4e11, 6.3e11, 7.8e11", "fastest_over_slowest": "11, 6.7, 3.9, 2.9"}, "hopping along the step's foot": {"prefactor": "2.5e12, 2.5e12, 2.5e12, 2.5e12 (from vibrations of 2.4, 4.9 and 6.8 THz at the site, and 4.6 and 7.0 THz across the saddle)", "note": "The barrier is under 3 kT from 25 °C in RPBE, and from 100 °C in PBEsol, and from 400 °C in r²SCAN+rVV10. The motion is then no longer by separate hops, and the rate is only a scale.", "PBEsol": "8.5e10, 1.7e11, 3.6e11, 5.6e11", "r²SCAN+rVV10": "3.1e9, 1.2e10, 5.5e10, 1.3e11", "RPBE": "1.6e11, 2.8e11, 5.2e11, 7.3e11", "fastest_over_slowest": "51, 23, 9.4, 5.7"}, "descending by a hop": {"prefactor": "2.8e12, 2.8e12, 2.7e12, 2.7e12 (from vibrations of 2.0, 2.4 and 7.1 THz at the site, and 2.1 and 6.0 THz across the saddle)", "PBEsol": "1.2e2, 1.4e4, 3.4e6, 7.0e7", "r²SCAN+rVV10": "2.1e-5, 5.7e-2, 4.8e2, 7.1e4", "RPBE": "1.0e0, 3.2e2, 2.2e5, 8.4e6", "fastest_over_slowest": "5.8e6, 2.5e5, 7.1e3, 9.9e2"}, "descending by exchange": {"prefactor": "1.6e12, 1.6e12, 1.6e12, 1.6e12 (assumed to be that for hopping on the terrace, so these rates may be tenfold off or more)", "PBEsol": "4.1e-2, 2.2e1, 2.9e4, 1.5e6", "r²SCAN+rVV10": "1.6e-3, 1.7e0, 4.6e3, 3.7e5", "RPBE": "1.1e-1, 4.7e1, 4.9e4, 2.3e6", "fastest_over_slowest": "64, 28, 11, 6.3"}}, "sites_and_saddles_in_PBEsol": {"terrace site": {"nearest_neighbours_A": "1 V at 2.68, 1 V at 2.83, 1 V at 2.89", "distance_beyond_the_edge's_row_A": -4.02, "height_over_the_edge's_row_A": 2.41, "most_displaced_atom_of_the_slab": "V, by 0.08 Å", "adatom's_Bader_charge_e": 0.85, "adatom's_Hirshfeld_moment_muB_along_the_top_layer's": 0.0, "change_in_the_work_function_eV": -0.63, "atoms_around_the_adatom_A": "Mg 0.00 0.00 0.00; V 1.11 0.29 -2.42; V -1.49 0.30 -2.39; V -0.66 -2.07 -1.91; V 1.87 -2.06 -1.90; V 0.28 2.64 -2.69"}, "saddle on the terrace": {"energy_over_the_terrace_site_eV": 0.044, "nearest_neighbours_A": "1 V at 2.60, 1 V at 2.81", "distance_beyond_the_edge's_row_A": -3.82, "height_over_the_edge's_row_A": 2.41, "most_displaced_atom_of_the_slab": "V, by 0.12 Å", "adatom's_Bader_charge_e": 0.85, "adatom's_Hirshfeld_moment_muB_along_the_top_layer's": 0.0, "change_in_the_work_function_eV": -0.65, "adatom's_rough_share_of_the_motion_along_the_path": 0.98, "atoms_around_the_adatom_A": "Mg 0.00 0.00 0.00; V -0.27 0.53 -2.53; V 0.59 -1.90 -1.98; V -1.95 -1.83 -1.92; V 2.28 0.48 -2.34; V -2.81 0.51 -2.38; V -1.06 2.88 -2.76; V 3.14 -1.88 -1.94"}, "site at the brink": {"energy_over_the_terrace_site_eV": 0.151, "nearest_neighbours_A": "1 V at 2.73, 1 V at 2.79, 1 V at 2.85", "distance_beyond_the_edge's_row_A": -1.54, "height_over_the_edge's_row_A": 2.39, "most_displaced_atom_of_the_slab": "V, by 0.21 Å", "adatom's_Bader_charge_e": 0.83, "adatom's_Hirshfeld_moment_muB_along_the_top_layer's": 0.0, "change_in_the_work_function_eV": -0.57, "atoms_around_the_adatom_A": "Mg 0.00 0.00 0.00; V 1.21 0.38 -2.41; V -1.37 0.39 -2.40; V -0.45 -1.92 -2.06; V 2.00 -1.86 -1.97; V 0.38 2.72 -2.77; V -3.02 -1.78 -2.00"}, "saddle of the descent by a hop": {"energy_over_the_terrace_site_eV": 0.764, "nearest_neighbours_A": "1 V at 2.74, 1 V at 2.85", "distance_beyond_the_edge's_row_A": 1.14, "height_over_the_edge's_row_A": 2.2, "most_displaced_atom_of_the_slab": "V, by 0.08 Å", "adatom's_Bader_charge_e": 0.55, "adatom's_Hirshfeld_moment_muB_along_the_top_layer's": 0.0, "change_in_the_work_function_eV": -0.64, "adatom's_rough_share_of_the_motion_along_the_path": 0.95, "atoms_around_the_adatom_A": "Mg 0.00 0.00 0.00; V -1.06 0.74 -2.42; V 1.45 0.72 -2.34; V 0.60 3.02 -2.67; V 0.65 -0.91 -3.95; V -3.64 0.70 -2.38"}, "saddle of the descent by exchange": {"energy_over_the_terrace_site_eV": 0.955, "nearest_neighbours_A": "1 V at 2.78, 1 V at 2.88, 1 V at 2.90, 1 V at 2.97, 1 V at 3.13", "distance_beyond_the_edge's_row_A": -0.6, "height_over_the_edge's_row_A": 1.72, "most_displaced_atom_of_the_slab": "V, by 1.66 Å, with its neighbours 1 V at 2.20, 1 V at 2.26 Å", "adatom's_Bader_charge_e": 0.81, "adatom's_Hirshfeld_moment_muB_along_the_top_layer's": 0.02, "change_in_the_work_function_eV": -0.34, "adatom's_rough_share_of_the_motion_along_the_path": 0.13, "atoms_around_the_adatom_A": "Mg 0.00 0.00 0.00; V -1.11 1.60 -1.99; V 1.54 1.54 -1.88; V 0.25 -2.51 -1.43; V 2.41 -0.83 -1.53; V -2.48 -0.85 -1.72; V 0.63 -0.17 -3.40; V -1.90 -0.07 -3.72"}, "site at the step's foot": {"energy_over_the_terrace_site_eV": -0.404, "nearest_neighbours_A": "1 V at 2.76, 1 V at 2.81, 1 V at 2.87, 1 V at 3.02, 1 V at 3.16, 1 V at 3.19", "distance_beyond_the_edge's_row_A": 2.65, "height_over_the_edge's_row_A": 0.43, "most_displaced_atom_of_the_slab": "V, by 0.17 Å", "adatom's_Bader_charge_e": 1.05, "adatom's_Hirshfeld_moment_muB_along_the_top_layer's": 0.0, "change_in_the_work_function_eV": -0.24, "atoms_around_the_adatom_A": "Mg 0.00 0.00 0.00; V -0.65 -1.58 -2.17; V 1.01 0.92 -2.46; V -0.65 2.65 -0.89; V -1.56 0.87 -2.43; V 1.90 -1.47 -2.05; V 1.71 2.56 -0.84; V -3.20 -1.45 -2.04; V -3.22 2.39 -0.97; V 0.15 -3.82 -1.65"}, "saddle along the step's foot": {"energy_over_the_terrace_site_eV": -0.318, "nearest_neighbours_A": "1 V at 2.71, 1 V at 2.77, 1 V at 2.90, 1 V at 3.17", "distance_beyond_the_edge's_row_A": 2.69, "height_over_the_edge's_row_A": 0.46, "most_displaced_atom_of_the_slab": "V, by 0.15 Å", "adatom's_Bader_charge_e": 1.01, "adatom's_Hirshfeld_moment_muB_along_the_top_layer's": 0.0, "change_in_the_work_function_eV": -0.27, "adatom's_rough_share_of_the_motion_along_the_path": 0.93, "atoms_around_the_adatom_A": "Mg 0.00 0.00 0.00; V -0.34 0.94 -2.52; V 0.65 -1.53 -2.21; V 0.49 2.70 -0.94; V -1.92 -1.42 -2.09; V -1.95 2.47 -0.97; V 2.22 0.96 -2.45; V -2.90 0.95 -2.54; V 3.17 -1.44 -2.07; V 2.99 2.61 -0.90"}}, "clean_surface": {"work_function_eV": {"PBEsol": 4.48, "r²SCAN+rVV10": 4.45, "RPBE": 4.24}, "largest_Hirshfeld_moment_of_an_atom_muB": {"PBEsol": 0.64, "r²SCAN+rVV10": 2.31, "RPBE": 1.67}}, "free_atom": {"moment_muB": {"PBEsol": 0.0, "r²SCAN+rVV10": 0.0, "RPBE": 0.0}}, "notes_on_the_results": {"doubts": ["The search in PBEsol and r²SCAN+rVV10 ended with a site or path that DFT hadn't converged and that might change a barrier.", "For the terrace site, site at the brink and saddle of the descent by exchange, the program warned in r²SCAN+rVV10 that a lower magnetic order may exist.", "For the clean slab, the program warned in RPBE of saddle point."]}, "run_times": ["r²SCAN+rVV10 relaxation of a bulk metal in the DFT code (1 atoms): 10 s on 8 vCPUs (AMD EPYC).", "r²SCAN+rVV10 relaxation of a clean slab (80 atoms): 12,886 s on 16 vCPUs (AMD EPYC).", "PBEsol relaxation of a bulk metal in the DFT code (1 atoms): 11 s on 8 vCPUs (AMD EPYC).", "PBEsol relaxation of a clean slab, 2 runs (80 atoms): 578 to 2,533 s each on 16 vCPUs (Intel Xeon).", "search for sites and paths on the learned potential PET-OMat-S v1.0.0 (81 atoms): 481 s on 8 vCPUs (AMD EPYC).", "PBEsol single points that steer the search in the DFT code, 11 runs (81 atoms): 16 to 35 s each on one H100.", "search for sites and paths on the learned potential PET-OMAD-S v1.0.0, corrected to the DFT points so far, 22 runs (81 atoms): 227 to 1,778 s each on 8 vCPUs (AMD EPYC, Intel Xeon).", "PBEsol points that settle a minimum, and its search for lower states, in the DFT code, 4 runs (81 atoms): 52 to 103 s each on one H100.", "PBEsol points that settle a saddle, and its search for lower states, in the DFT code, 8 runs (81 atoms): 41 to 223 s each on one H100.", "PBEsol single point of a clean slab, with the search for lower states, in the DFT code (80 atoms): 1,131 s on 16 vCPUs (Intel Xeon 6975P-C).", "PBEsol states of a free atom in the DFT code (1 atoms): 6 s on 8 vCPUs (AMD EPYC).", "PBEsol single points for the adatom's vibrations in the DFT code, 6 runs (81 atoms): 31 to 47 s each on one H100.", "r²SCAN+rVV10 single point of a clean slab, with the search for lower states, in the DFT code (80 atoms): 1,281 s on 16 vCPUs (AMD EPYC 9755).", "r²SCAN+rVV10 states of a free atom in the DFT code (1 atoms): 36 s on 8 vCPUs (AMD EPYC).", "r²SCAN+rVV10 points that settle a saddle, and its search for lower states, in the DFT code, 27 runs (81 atoms): 50 to 449 s each on one H100.", "r²SCAN+rVV10 points that settle a minimum, and its search for lower states, in the DFT code, 10 runs (81 atoms): 62 to 200 s each on one H100.", "r²SCAN+rVV10 single points that steer the search in the DFT code, 22 runs (81 atoms): 23 to 63 s each on one H100.", "search for sites and paths on the learned potential PET-OMAD-S v1.0.0, corrected to the DFT points so far, 2 runs (81 atoms): 684 to 1,437 s each on 16 vCPUs (AMD EPYC).", "RPBE relaxation of a bulk metal in the DFT code (1 atoms): 10 s on 8 vCPUs (AMD EPYC).", "RPBE relaxation of a clean slab, 2 runs (80 atoms): 607 to 1,824 s each on 16 vCPUs (AMD EPYC 9755, Intel Xeon 6975P-C).", "RPBE single point of a clean slab, with the search for lower states, in the DFT code (80 atoms): 1,165 s on 16 vCPUs (Intel Xeon 6975P-C).", "RPBE states of a free atom in the DFT code (1 atoms): 7 s on 8 vCPUs (AMD EPYC).", "RPBE points that settle a saddle, and its search for lower states, in the DFT code, 6 runs (81 atoms): 66 to 132 s each on one H100.", "RPBE points that settle a minimum, and its search for lower states, in the DFT code, 4 runs (81 atoms): 64 to 146 s each on one H100.", "RPBE single points that steer the search in the DFT code, 10 runs (81 atoms): 32 to 84 s each on one H100."]}